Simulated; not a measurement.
{"film": "amorphous In–Ga–Zn oxide (In:Ga:Zn = 1:3:2)", "defect": "one added H", "method": "Plane-wave PAW DFT in VASP 6.6.1, with the potentials In_d, Ga_d_GW, Zn, O and H, at 450 eV, in a periodic amorphous cell of about 72 metal atoms, made self-consistent at the one k-point (¼, ¼, ¼). Each run begins with a rough one in PBEsol, which in a charged cell gives a BRMIX warning, as it starts from neutral atoms. Every run is a single point at a structure that r²SCAN relaxed in our DFT code, in a cell that a learned potential had quenched. A defect's structure is a minimum from a search about one site. It needn't be the lowest there, nor its charge the stable one. The cell has one defect for about 100 O, and a uniform background cancels any charge. Its O are matched to the perfect film's by the least movement, which also names any vacant site, and a distance from the defect is from the nearest of that site and its H. r²SCAN and LAK are meta-GGAs, and HSE06 is a screened hybrid. A quadrupole coupling, as NMR sees it, is C_Q = eQV_zz/h, where V_zz is the largest principal value in size of the electric field gradient at the nucleus, with the atoms at rest and no spin. η is that tensor's asymmetry, from 0 to 1, and near 1 the sign of C_Q means little. Q is 2.85783 for ²H, −25.58 for ¹⁷O, 772 for ¹¹⁵In, 107 for ⁷¹Ga and 122 for ⁶⁷Zn, in mb (Pyykkö, Mol. Phys. 116, 1328, 2018), the last good to 8%. The cores are frozen, so their polarisation is left out. The atoms described are any H, any hydroxyl's O, the nearest metal to any H on metal and, where electrons are trapped, the nearby metal or pair of metals whose spheres gain most s electrons in r²SCAN. Beside an H, those must also match the metals that hold the electrons in our DFT code. If that leaves no O or no metal, the most changed one is added, which is that within 4 Å whose 1s level the defect moves most, up or down. In, Ga and Zn count as bonded to O within 2.65, 2.35 and 2.5 Å, and to H within 2.45, 2.2 and 2.25, and H to O within 1.3.", "film's_making": "The film is modelled by 8 cubic, periodic and stoichiometric cells of 168 atoms, with no surface and no hydrogen of their own. A learned potential cooled each from a melt, at 10 K/ps from 1,900 to 700 K, at no pressure. r²SCAN relaxed the cells to zero pressure, though a cube keeps a shear stress of about 1 GPa, and aged them: it put a vacancy (neutral, and +2) or a proton at each O, or a hydride beside each metal atom, relaxed, undid that and relaxed again, and kept any form that was over 0.04 eV lower with no O–O or metal–metal bond. A wider search can still find lower ones. A sputtered or ALD film isn't made so, and its structure may differ.", "known_errors": "Against PySCF's r²SCAN with all electrons in 11 small molecules, the gradients at In, Ga and Zn were on average 10 to 12% too small with the usual potentials, and 2 to 4% with semicore ones, which free the next s and p shells. With either they were about 4% too small at O, and 3% too large at H. In four cells of amorphous InGaZnO₄, semicore potentials raised In's by 10%, Ga's by 9% and Zn's by 4%. No value here is corrected for that. In five defects' cells with the usual potentials, a cutoff of 600 eV or four k-points moved an element's in r²SCAN by under 1% on average. No larger cell was tried, and no second code has repeated a film.", "lab_check": "Against seven measured couplings of Zn, Ga and O in crystalline oxides and hydroxides, r²SCAN's median miss was 20%, which misses our bar of 15%, LAK's 20% and HSE06's 18%. r²SCAN's were 20 to 26% too small at three Ga, 43% at the one Zn, and up to 17% too large at three O. With semicore potentials, which we tried afterwards, its median miss was 18%. We found none at In or H, or in a film.", "series": "Quadrupole couplings: added H atoms in amorphous In–Ga–Zn oxide (In:Ga:Zn = 1:3:2)", "cell": {"name": "cell 2, site 112", "atoms_with_no_defect": "In12 Ga36 Zn24 O96", "side_Å": 12.81, "film's_density_g/cm³": 5.48}, "charge": "−1", "hydrogen_is": "H on metal", "atoms_within_4_Å_of_the_defect_or_described_below,_by_their_numbers_in_this_cell,_xyz_in_Å": "H 168: 0.00 0.00 0.00; Zn 70: 0.23 -1.37 0.84; Ga 46: -0.55 1.62 0.57; O 116: -0.18 0.86 2.36; O 159: 0.95 2.32 -0.20; O 112: -1.93 1.51 -0.82; O 105: -1.99 -1.60 -0.90; O 144: 0.69 -2.58 -0.85; Zn 68: -0.28 -1.71 -2.25; Zn 55: 2.56 1.26 -0.06; Ga 45: -2.36 -0.06 -1.76; O 139: -1.22 -1.86 2.11; O 87: 2.03 -1.95 1.47; O 113: 3.00 -0.37 -1.03; O 104: -1.01 -0.12 -3.07; Ga 14: 1.57 0.94 2.98; O 95: -3.05 0.01 1.75; Ga 23: -1.71 -0.10 3.10; In 8: -2.97 -1.89 0.87; O 131: 3.02 0.95 1.80; O 108: -1.31 3.07 1.45; O 130: 1.62 1.16 -3.12; Ga 25: 3.15 -1.97 -0.05; Zn 49: 1.38 2.81 -2.02", "about_this_form": ["This form came from a search for H on metal, which usually isn't the lowest at this charge: in r²SCAN a hydroxyl beside a metal–metal bond is often lower."], "nuclei": [{"nucleus": "²H of atom 168", "is": "an H on metal", "neighbours_(and_how_many_O_each_metal_has)": "Zn at 1.63 Å (3 O), Ga at 1.80 Å (4 O); nearest O at 2.51 and 2.52 Å", "C_Q_MHz": {"r²SCAN": 0.066, "LAK": 0.068, "HSE06": 0.069}, "η": {"r²SCAN": 0.32, "LAK": 0.32, "HSE06": 0.32}}, {"nucleus": "¹⁷O of atom 105", "is": "the most changed O within 4 Å", "neighbours_(and_how_many_O_each_metal_has)": "Ga at 1.80 Å (4 O), In at 2.05 Å (5 O), Zn at 2.18 Å (5 O)", "from_the_defect_Å": 2.7, "in_the_perfect_film": "Ga at 1.85 Å (4 O), Zn at 2.10 Å (4 O), In at 2.11 Å (5 O)", "moved_from_there_Å": 0.76, "in_the_perfect_film_in_r²SCAN": {"C_Q_MHz": 4.9, "η": 0.62}, "C_Q_MHz": {"r²SCAN": 5.24, "LAK": 4.92, "HSE06": 5.42}, "η": {"r²SCAN": 0.54, "LAK": 0.55, "HSE06": 0.57}}, {"nucleus": "⁶⁷Zn of atom 70", "is": "the nearest metal to an H on metal", "neighbours": "O at 1.98, 1.99 and 2.13 Å; H at 1.63 Å; nearest metal Ga at 2.97 Å", "from_the_defect_Å": 1.63, "in_the_perfect_film": "O at 1.98, 2.05, 2.10 and 2.12 Å; nearest metal Ga at 2.95 Å", "moved_from_there_Å": 0.33, "in_the_perfect_film_in_r²SCAN": {"C_Q_MHz": -20.3, "η": 0.31}, "C_Q_MHz": {"r²SCAN": 21.8, "LAK": 22.5, "HSE06": 22.4}, "η": {"r²SCAN": 0.27, "LAK": 0.27, "HSE06": 0.28}}], "other_atoms_within_4_Å": {"columns": "the atom (and its neighbours), its distance from the defect in Å, C_Q in MHz in the perfect film in r²SCAN, the same here in r²SCAN, LAK and HSE06, and η here in r²SCAN", "rows": ["Ga 46 (4 O and 1 H, was 4 O) 1.80 -17.0 -13.6 -13.7 -13.9 0.30", "O 116 (Ga3, was Ga3Zn) 2.51 -2.97 5.28 5.06 5.41 0.67", "O 159 (GaZn2) 2.52 4.51 4.35 4.03 4.50 0.52", "O 112 (Ga3) 2.58 6.07 6.09 5.76 6.25 0.06", "O 144 (InGaZn2, was InGaZn) 2.80 -2.56 -2.33 -2.31 -2.40 0.66", "Zn 68 (5 O, was 4 O) 2.84 -27.8 -24.9 -25.2 -25.9 0.87", "Zn 55 (4 O) 2.85 23.1 25.8 26.3 26.3 0.44", "Ga 45 (4 O) 2.94 -13.0 15.1 15.0 15.6 0.29", "O 139 (InGaZn2) 3.06 -1.38 -1.56 -1.55 -1.52 0.24", "O 87 (Ga2Zn2) 3.18 2.95 -2.32 -2.28 -2.40 0.88", "O 113 (Ga2Zn) 3.20 5.36 5.40 4.99 5.61 0.52", "O 104 (Ga2Zn) 3.23 5.27 4.92 4.60 5.10 0.72", "Ga 14 (4 O) 3.50 -10.5 -9.6 -9.6 -10.1 0.36", "O 95 (InGaZn) 3.51 5.21 4.81 4.41 5.05 0.70", "Ga 23 (5 O) 3.54 38.8 20.5 -20.7 -21.3 0.99", "In 8 (5 O) 3.63 -226 -157 -156 -165 0.61", "O 131 (InGaZn2) 3.64 -3.72 -3.89 -3.79 -4.01 0.89", "O 108 (Ga2Zn) 3.65 5.93 5.62 5.22 5.81 0.60", "O 130 (Ga2Zn) 3.71 5.79 5.88 5.53 6.06 0.77", "Ga 25 (4 O) 3.72 -16.2 -13.3 -13.5 -13.7 0.85", "Zn 49 (5 O) 3.72 8.7 -9.0 -9.2 -9.6 0.82"]}, "run_times": ["r²SCAN ground state, with core levels and field gradients, in VASP, 2 runs (168 to 169 atoms): 660 to 921 s each on 16 vCPUs (AMD EPYC, Intel Xeon).", "LAK ground state, with core levels and field gradients, in VASP (169 atoms): 758 s on 16 vCPUs (AMD EPYC).", "HSE06 ground state, with core levels and field gradients, in VASP (169 atoms): 3,505 s on 16 vCPUs (AMD EPYC)."]}